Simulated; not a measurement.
{"formula": "RbCdVCl6", "space_group": "C2", "property": "band gap", "method": {"name": "HSE06, without phonons or spin–orbit coupling", "program": "dft", "known_error": "In our tests on 44 magnetic insulators of 3d metals, HSE06 missed the measured gap, mostly an edge of absorption, by 0.7 eV on average, and was usually too wide."}, "notes": ["Whether the gap is direct is judged in the zone of the magnetic cell, which is twice as large as the crystal's primitive cell and folds its bands.", "Excitations within a partly filled d shell can absorb light far below this gap.", "The remaining notes are on the crystal's structure and ground state.", "The crystal's structure is within 0.1 Å of space group P312.", "r²SCAN+U+rVV10 can choose the wrong magnetic order, or give one to a crystal that really has none.", "With a U, an order of the d orbitals can distort a crystal far more than it really does."], "caution": "The crystal's structure or ground state is in some doubt; see the notes after the results.", "structure": {"cell": {"a": 6.534, "b": 11.366, "c": 7.077, "beta": 90.28}, "sites": [["Rb", "2a", 0, 0, 0], ["Cd", "2b", 0, 0.3337, 0.5], ["V", "2b", 0, 0.6671, 0.5], ["Cl", "4c", 0.1228, 0.5124, 0.7032], ["Cl", "4c", 0.1647, 0.8072, 0.7004], ["Cl", "4c", 0.2015, 0.1771, 0.6971]], "relaxed_in": "r²SCAN+U+rVV10 (U = 1 eV on V)", "starting_structure": "a calculated one from the Alexandria database"}, "values": {"band_gap_eV": 3.06, "gap_type": "direct", "least_direct_gap_eV": 3.06, "sizes_of_the_largest_moments_within_atomic_spheres_μB": {"V": 1.75}}, "ground_state": {"method": "r²SCAN+U+rVV10", "program": "dft", "energy_above_hull_meV_per_atom": 34, "band_gap_eV": 1.62, "magnetic_order": "antiferromagnetic"}, "notes_on_the_results": {"notes": ["The remaining notes are on the crystal's structure and ground state.", "The crystal's relaxation began in space group P312 with 9 atoms in the primitive cell, and didn't keep that symmetry."]}, "run_times": {"this_property": ["HSE06 single point with band energies (18 atoms, 18 k-points, bands at 5 k-points, spin-polarised): 3.7 min on 16 vCPUs (Intel Xeon)."]}}